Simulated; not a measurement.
{"formula": "GdMnSi", "space_group": "P4/nmm", "property": "electric field gradients and quadrupole couplings", "method": {"name": "r²SCAN", "program": "dft", "known_error": "In our tests on 74 crystals, none a known magnet or with a U, 83 quadrupole couplings lay typically 10% from the measured ones, but small ones can be far off, and in four salts with nearly degenerate d orbitals Fe's Mössbauer splittings were mostly 1.6 to 3 times too large."}, "notes": ["The gradients are for atoms at rest. Vzz is the tensor's principal value of largest size. A coupling is the size of eQVzz/h, for the isotope's tabulated quadrupole moment Q (Stone, IAEA, INDC(NDS)-0833, 2021).", "Spin–orbit coupling is left out, which can move the gradients at and beside Gd. In our tests it moved some heavy elements' by next to nothing, and Bi's in Bi₂Se₃ by over half.", "The gradient at Gd is less sure than the known error says: in our tests on three metals, Gd's was 0.4 to 1.6 times the measured one.", "The remaining notes are on the crystal's structure and ground state.", "r²SCAN can give a metal moments that are too large, or that the real one lacks, and can choose the wrong order.", "r²SCAN's large moments on Mn made several metals' volumes over 5% too large in our tests."], "caution": "Some of these results are doubtful; see the notes after them.", "structure": {"origin_choice": 2, "cell": {"a": 4.033, "c": 7.279}, "sites": [["Gd", "2c", 0.25, 0.25, 0.3427], ["Mn", "2a", 0.75, 0.25, 0], ["Si", "2c", 0.25, 0.25, 0.7867]], "relaxed_in": "r²SCAN", "starting_structure": "a calculated one from the Materials Project"}, "values": {"sites": {"Gd": {"Vzz_1e21_V_per_m2": -2.88, "asymmetry": 0.41, "isotope": "155Gd", "quadrupole_coupling_size_MHz": 88.3, "highest_NQR_line_MHz": 45.4}, "Mn": {"Vzz_1e21_V_per_m2": -1.24, "asymmetry": 0.0, "Vzz_axis": "along c", "isotope": "55Mn", "quadrupole_coupling_size_MHz": 9.91, "highest_NQR_line_MHz": 2.97}, "Si": {"Vzz_1e21_V_per_m2": 0.94, "asymmetry": 0.35}}}, "ground_state": {"method": "r²SCAN", "program": "dft", "energy_above_hull_meV_per_atom": 0, "magnetic_order": "ferrimagnetic", "kind_of_order_is_decided_in_this_method": false}, "notes_on_the_results": {"notes": ["By Löwdin's projections, Mn's d orbitals hold 5.60 electrons, and dxy + dx²−y² − (dxz + dyz)/2 − dz² is −0.06, with z along the axis of Vzz. These counts move charge from anions to cations, so they compare only between sites with like neighbours, and to about 0.03 electron. A positive imbalance makes Vzz more positive, but uneven p orbitals, which aren't counted, often outweigh it.", "At Gd and Si, a coarser mesh of k-points may change the gradient by up to a quarter, or by 0.04 × 10²¹ V/m² where it is small.", "The gradients are those of the magnetic state, whose order, uneven filling of the orbitals or slight distortion can give a site a gradient or an asymmetry that the structure's symmetry forbids. Where it makes a site's atoms differ, the largest is given. Vzz runs from −1.24 to +0.68 at Mn. An NQR line leaves out the hyperfine field of that order, which would split it.", "The remaining notes are on the crystal's structure and ground state.", "Learned potentials relaxed some other structures of this formula and put them higher, and DFT didn't calculate them, so one may still be lower.", "The magnetic order is undecided, since the lowest states are too close to rank with confidence."]}, "run_times": {"this_property": ["r²SCAN single point with electric field gradients, 2 runs (6 atoms, spin-polarised): 39 s (1,452 k-points) and 71 s (3,200 k-points) on 16 vCPUs (AMD EPYC).", "r²SCAN single point (6 atoms, 784 k-points, spin-polarised): 1.8 min on 4 vCPUs (AMD EPYC).", "Together these used 37 vCPU-minutes."]}}